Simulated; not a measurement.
{"formula": "MgTeO4", "space_group": "P2/c", "property": "point defect", "of": {"defect": "C on O's site", "site": ["O", "4g", 0.2818, 0.395, 0.0665]}, "method": {"name": "r²SCAN supercell at one k-point, searched from several starting structures in PBEsol, corrected for its size, and set against HSE06's band edges", "program": "VASP 6.6.1, with our DFT code for the band edges and the permittivity, and pydefect 0.10.1 for the correction", "known_error": "Twenty-four acceptors' levels were 0.26 eV from measured ones on average, and mostly too deep; formation energies were 0.5 eV off for Schottky and Frenkel pairs, nearly all in halides, and a like calculation of neutral oxygen vacancies was 0.8 eV off."}, "notes": ["The remaining notes are on the crystal's structure and ground state.", "The gap in r²SCAN is typically 20 to 30% too narrow, by our tests."], "caution": "Some of these results are doubtful; see the notes after them.", "values": {"host_band_gap_eV": 3.62, "stable_charges": [2, 1, 0, -2], "transition_levels": [{"charges": "+2/+1", "above_valence_band_eV": 0.44, "below_conduction_band_eV": 3.17}, {"charges": "+1/0", "above_valence_band_eV": 2.33, "below_conduction_band_eV": 1.28}, {"charges": "0/-2", "above_valence_band_eV": 3.42, "below_conduction_band_eV": 0.19}], "formation_energy_with_fermi_level_at_valence_band_top_eV": {"+2": 4.19, "+1": 4.63, "0": 6.96, "-1": 10.55, "-2": 13.81}, "formation_energy_with_fermi_level_in_mid_gap_eV": 6.44, "growth_for_these_energies": {"chemical_potentials_from_elements_at_0_K_eV": {"C": -2.73, "O": -0.98}, "in_equilibrium_with": ["solid MgCO₃ from the Materials Project", "solid Mg₃TeO₆ from the Materials Project", "solid Mg₂Te₃O₈ from the Materials Project"]}, "unpaired_electrons": {"+2": 0, "+1": 1, "0": 0, "-2": 0}, "capture_of_a_carrier": {"charge_before": 0, "captures": "hole", "zero_phonon_line_eV": 2.33, "relaxation_energy_eV": 0.89, "mean_phonon_energy_meV": 56, "huang_rhys_factor": 15.8, "classical_barrier_to_nonradiative_capture_eV": 0.59, "emission_peak_if_radiative_eV": 1.45, "emission_width_at_300_K_eV": 0.59}}, "structure": {"cell": {"a": 4.689, "b": 5.599, "c": 5.038, "beta": 93.11}, "sites": [["Mg", "2e", 0, 0.1525, 0.25], ["Te", "2f", 0.5, 0.6662, 0.25], ["O", "4g", 0.24, 0.1229, 0.5949], ["O", "4g", 0.2818, 0.395, 0.0665]], "relaxed_in": "r²SCAN", "starting_structure": "a calculated one from the Materials Project"}, "ground_state": {"method": "r²SCAN", "program": "our DFT code", "energy_above_hull_meV_per_atom": 0, "magnetic_order": "none"}, "notes_on_the_results": {"notes": ["Charges from +2 to −2 were calculated, in a supercell of 96 atoms whose images lie 10.9 Å apart. There, at one mean-value k-point, away from Γ, VASP relaxed 17 defect structures with PBEsol, and then, with r²SCAN, the best at each charge that the defect held. A relaxation stops, often at its first step in the second functional, once it is predicted to gain under 4 meV more in the first or 8 meV in the second, and that gain is counted. One that runs out of steps may have up to 50 meV left. The size correction (after Kumagai and Oba) uses a static permittivity of 8.5 to 11.0 by axis. Of two sites it is on the one that is lowest at a charge of −2, by 1.75 eV in PBEsol. Its other charges were started only there, and on another site its levels may differ.", "Aligned by the mean electrostatic potential, HSE06's valence-band top lies 0.88 eV below r²SCAN's, and its conduction-band bottom 0.30 eV above r²SCAN's, whose gap is 2.43 eV with the supercell's settings. These values leave out spin–orbit coupling, which hardly changes the ground state's gap. Unless it is said below, a deep level stays put while those edges move, so its depth changes by that edge's shift.", "The level (0/−2) takes more than one electron at once (negative U), and there the charge −1 lies 0.16 eV higher.", "At a charge of −2, it has 2 O at 1.24 Å and 1 Te at 2.15 Å, where O had 2 Te at 1.97 to 2.03 Å and 1 Mg at 2.14 Å (of which 1 Mg is now 4.35 Å away and 1 Te is now 2.77 Å away), and lies 2.3 Å off the site, and one Te atom has moved 1.0 Å away from the defect's site. At a charge of 0, it has 2 O at 1.23 Å and 1 Te at 2.14 Å, where O had 2 Te at 1.97 to 2.03 Å and 1 Mg at 2.14 Å (of which 1 Mg is now 4.35 Å away and 1 Te is now 2.78 Å away), and lies 2.3 Å off the site, and one Te atom has moved 1.0 Å away from the defect's site. At a charge of +1, with one unpaired electron and 74% of the atoms' spin on one Te and three O, it has 2 O at 1.24 Å and 1 Te at 2.12 Å, where O had 2 Te at 1.97 to 2.03 Å and 1 Mg at 2.14 Å (of which 1 Mg is now 4.27 Å away and 1 Te is now 2.82 Å away), and lies 2.2 Å off the site, and one Te atom has moved 1.0 Å away from the defect's site. At a charge of +2, it has 1 O at 1.17 Å and 1 Te at 2.14 Å, where O had 2 Te at 1.97 to 2.03 Å and 1 Mg at 2.14 Å (of which 1 Mg is now 4.20 Å away and 1 Te is now 2.20 Å away), and lies 1.9 Å off the site.", "By these energies the crystal can't form from O₂ at 1000 K and 1 bar (−1.10 eV for O), so the growth that needs the least of that gas is taken, whether or not it is the best.", "At a charge of 0 the defect can capture a hole from the valence-band top, which frees 2.33 eV. The atoms then move, by 2.5 amu^½ Å in mass-weighted distance, and give 0.89 eV to phonons, so the emission peaks at 1.45 eV. Of that relaxation, 0.28 eV is the correction for the cell's size, mostly for the ions' polarisation beyond it. The motion and its forces are only those within the cell. By the forces that set off that motion, the phonons' mean energy is 56 meV, and so the Huang–Rhys factor is 16. That makes the band 0.52 eV wide at half its height in the cold, and 0.59 eV at 300 K. The two states' parabolas cross 0.59 eV up, which is the classical barrier to capture without light. Any error in HSE06's gap passes into these energies. Stiff modes rule the phonons' mean energy, so the Huang–Rhys factor is a lower bound. The hole is taken from its band's edge, though by this method it first traps itself in this crystal, by 0.70 eV, which would lower the zero-phonon line by as much. In our tests in GaN, this method's emission peaks were 0.15 to 0.9 eV too low.", "That near the conduction-band bottom, and at so high a charge, (0/−2) may not lie in the gap at all, given the error of the correction for the cell's size.", "The level (+2/+1) lies inside r²SCAN's own valence band, and would leave the gap if it moved with that edge to HSE06's. The level (0/−2) lies inside r²SCAN's own conduction band, and would leave the gap if it moved with that edge to HSE06's. By this method, the last hole at a charge of +2 is bound hardly more deeply, if at all, than one that traps itself in the perfect crystal, which gains 0.70 eV with its self-interaction avoided. So it may belong or pass to the host, and that charge may not be stable. At a charge of −2, 0 and +1 it has moved so far that it is really an interstitial beside a vacancy. Only the nearest neighbours are listed, so longer bonds may be left out. HSE06 often makes so wide a gap too narrow, by a few tenths of an eV or, in the widest, by over 2 eV, so levels may lie further from one edge or both than is given, and one just inside the true gap may be missed. The edges' error also passes into the formation energies of charged states, and of those with a shallow or localised carrier."]}, "run_times": {"this_property": ["Our DFT code, r²SCAN single point (12 atoms, 72 k-points): 8 s on 4 vCPUs (Intel Xeon Platinum 8488C).", "Our DFT code, HSE06 single point with band energies (12 atoms, 72 k-points, bands at 1 k-point): 50 s on 16 vCPUs (Intel Xeon).", "Our DFT code, r²SCAN single point with band energies (12 atoms, 160 k-points, bands at 4 k-points): 12 s on 4 vCPUs (Intel Xeon).", "Our DFT code, r²SCAN DFPT Γ-point phonons, permittivity and Born charges with their ground state (12 atoms, 108 k-points, further k-points of its own for the field's response): 76 s on 4 vCPUs (AMD EPYC).", "pydefect, finite-size charge corrections, 20 runs: 2 to 3 s each on 4 vCPUs, summing to 43 s.", "Its runs, timed or not, include those on the perfect crystal, and any on an element, but not those behind its hull of competing phases."]}}